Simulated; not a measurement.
{"formula": "Sc6C2O2N", "space_group": "C2/m", "property": "optical response and colour of a metal", "method": {"name": "r²SCAN", "program": "dft", "known_error": "In our tests on 21 metals, its reflectance near 633 nm missed the measured one by 4 percentage points in the median, but by 19 to 28 in copper, TiN and AuAl₂, and in an earlier test by 38 in VN."}, "notes": ["The spectrum is that of independent particles, without local fields or spin–orbit coupling. The free electrons' damping isn't calculated, but taken as 0.1 eV. The transitions between bands are smeared by 0.1 eV, and their lifetimes, which would smooth peaks and dips, are left out.", "A reflectance is a flat surface's at normal incidence, and the colour is that of its mirror reflection in daylight. They and ε are means over polarisations. The film is free-standing and has that mean ε, and the sunlight is AM1.5G. The sphere is far smaller than the wavelength, and a value for a range is a mean over photon energy.", "The lowest plasmon is taken as the first energy at which ε₁ rises through zero with an ε₂ under 2, or under 5 if that zero is sharp. The strongest peak of energy loss can lie far higher. Over 8 eV ε₁ often grazes zero, so the plasmon can be many eV wide, and another zero could have counted. Its energy hasn't been tested against measurement."], "values": {"unscreened_plasma_energy_of_free_electrons_eV": 2.86, "least_unscreened_plasma_energy_over_polarisations_eV": 2.65, "polarisation_of_plasmon_and_onset": "in the direction in which the crystal conducts best", "lowest_plasmon_eV": 12.81, "interband_onset_eV": null, "reflectance_percent": {"450 nm": 30, "550 nm": 31, "633 nm": 29, "650 nm": 29}, "permittivity_at_633_nm": {"ε1": 5.7, "ε2": 6.6}, "interband_ε2": {"0.5 eV": 12, "0.75 eV": 9.6, "1 eV": 9.9, "1.25 eV": 6.5, "1.5 eV": 6.0, "2 eV": 6.5, "3 eV": 6.6, "5 eV": 6.9}, "colour_CIELAB": {"L*": 62, "a*": -2, "b*": 0, "C*": 2}, "sunlight_absorbed_by_an_opaque_piece_percent": 66, "daylight_through_a_10_nm_film_percent": 49, "width_of_hyperbolic_range_eV": 0.0, "absorption_of_a_small_sphere_in_water_um2_per_um3": {"400 to 700 nm": 15, "700 to 1350 nm": 10}, "mean_interband_ε2_from_800_to_2500_nm": 8.5}, "structure": {"cell": {"a": 5.62, "b": 9.694, "c": 5.57, "beta": 109.65}, "sites": [["Sc", "4i", 0.2426, 0, 0.7683], ["Sc", "8j", 0.2417, 0.1717, 0.2404], ["C", "4g", 0, 0.3335, 0], ["O", "4h", 0, 0.1663, 0.5], ["N", "2a", 0, 0, 0]], "relaxed_in": "r²SCAN", "starting_structure": "a calculated one from the Alexandria database"}, "ground_state": {"method": "r²SCAN", "program": "dft", "energy_above_hull_meV_per_atom": 1, "magnetic_order": "none"}, "notes_on_the_results": {"notes": ["The free electrons' plasma energy is 2.86 eV (3.0 perpendicular to the bc plane, 2.9 along b and 2.7 along c). The plasmon is given for light polarised in the direction in which the crystal conducts best. That polarisation's ε₁ first rises through zero at 1.14 eV, but with an ε₂ of 8.7 that is too damped to count as a plasmon. The lowest zero that is sharp, or has little loss, is the plasmon at 12.81 eV.", "Up to 8 eV, the mean ε₂ of the transitions between bands has local peaks of 7.6 at 2.4 eV and 8.2 at 6.0 eV. For light polarised in the direction in which the crystal conducts best, the ε₂ of the transitions between bands is already over 1 at 0.3 eV, the lowest energy that is looked at, so no onset is given. A clear window, in which it stays under 1 just above the plasmon, is looked for only where the plasmon lies under 5 eV.", "At 633 nm, depending on the polarisation, the reflectance runs from 26 to 31%, a contrast of 6 points by the unrounded values.", "Between 0.5 and 5 eV, a small sphere of it in water absorbs with its most prominent peak at 1.24 eV, where its cross-section for each volume is 13 μm² per μm³ and ε is −0.13 + 6.4i for the polarisation that absorbs most. By 5 eV that cross-section has risen further, to 36. The sphere's plasmon needs ε₁ near −3.5 and a small ε₂.", "From 5.99 eV to 7.36 eV, ε₁ is negative for one polarisation and positive for another, and that is the widest of several such stretches. But to count as hyperbolic it has to be larger in size than ε₂ in both, and no such range is 0.05 eV wide. Within that stretch it comes nearest at 6.65 eV, where ε is −0.66 + 6.1i nearly perpendicular to the ab plane and 0.67 + 6.3i at 5° from a."]}, "run_times": {"this_property": ["r²SCAN single point with independent-particle optics (11 atoms, 8×8×8 k-mesh, 123 bands, k·p interpolation between the k-points): 41 s on 16 vCPUs (AMD EPYC)."]}}